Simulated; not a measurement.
{"formula": "CaLaMgTaO6", "space_group": "Pc", "property": "refractive index and optical absorption", "method": {"name": "r²SCAN by independent particles, moved to HSE06's gap, without excitons, local fields, phonons or spin–orbit coupling", "program": "dft", "known_error": "In our tests on 54 crystals with direct gaps over 1.2 eV, it missed the refractive index measured below the gap by 3% on average, while Abbe numbers were about a quarter too high, and absorption near the edge was often only half the measured."}, "notes": ["r²SCAN misplaces the f levels of La, so the transitions from or to them are unreliable.", "The onsets share the error of HSE06's gap. In our tests on 35 oxides of early transition metals to which it gave over 4 eV, HSE06's gap was always wider than the measured one, mostly an edge of absorption, by 1.0 eV on average.", "The remaining notes are on the crystal's structure and ground state.", "In a wide-gap oxide of Ti, V, Nb, Ta, Mo or W, the gap in r²SCAN is typically 0 to 15% below the measured edge of absorption, by our tests."], "caution": "Some of these results are doubtful; see the notes after them.", "values": {"refractive_index_at_long_wavelengths": 1.99, "electronic_permittivity": 3.98, "refractive_index_at_589_nm": 2.03, "refractive_index_at_589_nm_by_polarisation": {"at 18° from c": 2.02, "along b": 2.03, "at 17° from a": 2.04}, "birefringence_at_long_wavelengths": 0.021, "birefringence_at_589_nm": 0.023, "abbe_number": 40, "onset_of_direct_absorption_at_1_per_μm_eV": 5.99, "onset_above_band_gap_eV": 0.1, "onset_of_direct_absorption_at_10_per_μm_eV": 6.18, "direct_absorption_at_589_nm_per_μm": 0, "efficiency_of_an_ideal_solar_cell_0.5_μm_thick_by_direct_absorption_percent": 0.0}, "structure": {"cell": {"a": 5.54, "b": 5.644, "c": 9.63, "beta": 125.04}, "sites": [["Ca", "2a", 0, 0.2026, 0], ["La", "2a", 0.4777, 0.2885, 0.4974], ["Mg", "2a", 0.2373, 0.2501, 0.7493], ["Ta", "2a", 0.7358, 0.2481, 0.2473], ["O", "2a", 0.0648, 0.0441, 0.2923], ["O", "2a", 0.4036, 0.4478, 0.2035], ["O", "2a", 0.4879, 0.0357, 0.7024], ["O", "2a", 0.5854, 0.2736, 0.0053], ["O", "2a", 0.8976, 0.2211, 0.4927], ["O", "2a", 0.9841, 0.465, 0.7983]], "relaxed_in": "r²SCAN", "starting_structure": "a calculated one from the Materials Project"}, "ground_state": {"method": "r²SCAN", "program": "dft", "energy_above_hull_meV_per_atom": 0, "magnetic_order": "none"}, "notes_on_the_results": {"notes": ["Every transition is moved up by 1.19 eV, which makes the least direct gap 5.91 eV, as in HSE06. The band gap in HSE06 is 5.89 eV, and without phonons nothing is absorbed between the two.", "The transition across r²SCAN's least direct gap, at Γ, is weak: its Kane energy 2|p|²/m is 0.44 eV, as a mean over polarisations. That is summed over the 2 transitions within about 0.03 eV of the lowest. The first transition at that point whose mean Kane energy is 1 eV or more lies 0.36 eV higher.", "Some polarisation reaches 1 per μm at 5.95 eV, and at 6.07 eV all of them do, a spread of 0.12 eV. The first polarisation lies along b and the last at 5° from a, 90° apart.", "Up to 13 eV, the mean ε₂, smoothed, has peaks of 5.6 at 7.3 eV, 5.0 at 9.8 eV and 5.5 at 12.3 eV.", "Spin–orbit coupling, which is left out, narrows the least direct gap by 0.07 eV, and may move the onsets by as much."]}, "run_times": {"this_property": ["HSE06 single point with band energies (20 atoms, 24 k-points, bands at 6 k-points): 37 s on 16 vCPUs (AMD EPYC).", "r²SCAN single point with independent-particle optics, 2 runs (20 atoms, 72 k-points): 86 s (1 k-point for the optics, 80 empty bands) and 22 min (100 empty bands) on 4 vCPUs (AMD EPYC).", "Together these used 1.7 vCPU-hours."]}}